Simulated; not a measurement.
{"material": "amorphous Si oxynitride with 52% N", "nominal_atomic_percent": {"N": 31.9, "O": 29.45, "Si": 38.65}, "how_its_cells_were_made": "The learned potential PET-MAD-S 1.6 cooled 6 melts of about 100 atoms (starting temperature 3800 to 4500 K) at 85 to 99 K/ps, with its pressure corrected to DFT's, to 45% of their starting temperature, and then to 300 K in a few ps. VASP, in r²SCAN+rVV10 without spin, then relaxed each glass's atoms and volume at 0 K. Springs kept the hot anions from pairing. So fast a quench leaves more disorder than a real glass has, and the composition may really crystallise or unmix.", "cell": "Number 2 of 6. One cell's values scatter about the glass's.", "atoms_in_the_cell": {"N": 32, "O": 30, "Si": 39}, "structure": {"method": "A learned potential's quench, last relaxed in r²SCAN+rVV10 by our DFT code.", "cubic_cell_side_angstrom": 10.613, "positions_angstrom": {"N": [[6.74, 8.25, 3.38], [3.59, 0.0, 3.21], [4.49, 6.8, 9.17], [3.18, 8.95, 5.5], [9.1, 10.33, 2.0], [9.43, 8.07, 3.6], [1.51, 7.36, 4.84], [2.45, 2.63, 7.55], [0.34, 4.12, 5.75], [4.71, 1.1, 0.76], [0.32, 6.34, 0.07], [3.96, 3.97, 1.31], [2.55, 7.56, 7.81], [0.51, 8.88, 9.72], [5.42, 6.6, 1.18], [8.88, 8.21, 0.46], [4.26, 9.81, 9.07], [2.61, 6.18, 2.05], [6.85, 10.61, 10.04], [9.85, 6.55, 5.83], [4.84, 3.19, 9.44], [2.36, 2.46, 10.3], [8.4, 1.92, 2.43], [10.6, 2.84, 3.23], [1.0, 0.63, 8.65], [2.02, 10.6, 0.77], [7.77, 2.64, 8.98], [0.97, 4.18, 1.12], [0.74, 8.3, 1.78], [0.23, 8.98, 6.93], [8.92, 10.16, 8.86], [2.33, 4.88, 9.22]], "O": [[6.54, 3.25, 0.66], [0.11, 5.84, 2.95], [8.86, 4.38, 1.68], [6.73, 5.27, 9.6], [4.07, 8.04, 3.1], [3.92, 5.08, 7.19], [6.59, 3.85, 3.11], [8.13, 8.42, 6.07], [5.01, 2.17, 6.81], [8.07, 10.36, 4.43], [5.25, 9.38, 1.27], [5.92, 4.71, 5.53], [9.98, 2.27, 7.67], [2.83, 8.12, 10.6], [3.56, 3.58, 5.15], [6.25, 0.6, 2.88], [10.2, 4.11, 9.41], [2.45, 2.16, 2.38], [0.66, 1.47, 5.76], [9.33, 7.33, 8.44], [10.59, 1.57, 0.6], [6.78, 7.99, 9.7], [7.01, 2.28, 5.2], [7.08, 0.66, 7.28], [5.39, 0.04, 5.33], [3.95, 6.23, 4.81], [3.03, 1.02, 5.54], [8.7, 4.59, 7.34], [8.43, 4.5, 4.77], [0.68, 0.43, 3.04]], "Si": [[1.57, 9.01, 0.43], [6.98, 3.83, 4.7], [4.87, 2.75, 0.5], [0.83, 4.84, 10.12], [9.17, 3.45, 8.38], [6.5, 3.66, 9.53], [9.52, 4.9, 5.96], [9.65, 8.72, 1.99], [3.83, 10.39, 4.93], [5.18, 10.38, 10.29], [2.16, 0.55, 2.41], [3.58, 8.31, 9.12], [2.37, 3.26, 1.23], [3.51, 2.37, 6.25], [3.08, 3.3, 9.0], [7.71, 0.8, 8.76], [7.65, 3.33, 2.0], [10.03, 7.58, 9.94], [4.0, 5.67, 1.46], [7.85, 0.4, 2.96], [10.05, 1.23, 2.15], [10.6, 9.86, 8.46], [10.37, 4.25, 2.33], [7.98, 8.69, 4.42], [1.09, 6.63, 1.63], [3.23, 6.06, 8.29], [3.17, 7.59, 4.37], [1.79, 8.28, 6.39], [0.91, 1.81, 7.38], [4.91, 0.17, 2.17], [1.29, 1.12, 10.3], [0.33, 2.78, 4.85], [6.16, 1.24, 6.12], [7.89, 9.2, 10.02], [10.54, 7.0, 4.32], [5.53, 7.96, 2.35], [9.46, 7.85, 6.85], [5.92, 6.66, 10.05], [4.33, 4.94, 5.63]]}}, "density": {"method": "The volume that VASP's r²SCAN+rVV10 gave after the learned potential's quench.", "known_error": "It was 4% from the measured density (root mean square) in 45 oxide glasses and dense films.", "g_per_cm3": 2.81}, "thermal_conductivity": {"method": "Calculated by the harmonic theory of Allen and Feldman, in r²SCAN+rVV10 without spin, by our plane-wave PAW DFT code. That relaxed the cell's atoms again at its volume, to 0.003 eV/Å, and found its force constants by perturbation theory, at 500 eV and Γ. They were interpolated to 4×4×4 wavevectors, with the long-ranged forces of the Born charges. A mode's diffusivity sums its couplings to the others by the heat flux, and we gave that sum's delta function a Gaussian's standard deviation of 1.7 meV, which is four spacings of the lower half of the modes. The modes have Bose–Einstein statistics, and the structure is frozen at every temperature. Anharmonicity, the long free paths of sound waves, any electrons' heat and a film's interfaces are left out.", "known_error": "It usually reads low, and it failed its check on films. For about 55 bulk oxide glasses at room temperature, it gave a median 0.8 of the measured value, and 0.65 to 1.1 for eight in ten. About a quarter of those were measured as diffusivities, which we multiplied by our own heat capacities. For 19 oxide and nitride films the median was 0.8 too, but that range was 0.5 to 1.6, and it predicted the changes between one laboratory's films no better than assuming none. In–Zn and In–Ga–Zn oxides read 0.45 to 0.75, and no oxide of Hf or Zr could be checked. Other temperatures are nearly unchecked, and the cold values can be much lower still, as Si₃N₄'s was at 100 K.", "cautions": ["Some of these results are doubtful; see the notes after them."], "at_300_k_w_per_m_k": 1.22, "along_x_y_and_z_at_300_k_w_per_m_k": [1.29, 1.32, 1.06], "by_temperature_w_per_m_k": {"100 K": 0.473, "150 K": 0.743, "200 K": 0.949, "250 K": 1.11, "300 K": 1.22, "400 K": 1.39, "500 K": 1.49, "600 K": 1.55}, "notes_on_the_results": {"cautions": ["In this cell, halving or doubling the Gaussian changes the value at 100 K by 13%."]}}, "dielectric_response": {"method": "Perturbation theory in r²SCAN+rVV10 by our DFT code, on a shifted 2×2×2 mesh, with the ions' part from the harmonic modes at Γ. One soft mode can dominate that part in a cell.", "known_error": "These weren't themselves checked against measurements. In 356 oxide cells both constants were a median 2% above those of a method in VASP, whose static constant erred by about 25% against measured oxides. That one was 1.6 to 1.8 times too high for five of nine films with much La or Zr, and only 0.4 to 0.6 of the four highest measured constants, those of Nb₂O₅, SrTa₂O₆, LaLuO₃ and a bismuth borate.", "electronic_dielectric_constant": 3.24, "static_dielectric_constant": 6.82, "mean_born_charges_e": {"N": -2.23, "O": -1.89, "Si": 3.29}}, "run_times": ["r²SCAN+rVV10 relaxation, perturbation theory with a field and Allen–Feldman sums in our DFT code (101 atoms): 339 s on 16 vCPUs (AMD EPYC)."]}